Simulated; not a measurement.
{"material": "P6₃/mmc AuSn(10-10) on Fd-3m SrPd₂(100)", "family": "joints between two conductors", "design": {"substrate": "SrPd2", "film": "AuSn", "fit": 1}, "method": "One abrupt interface between two stoichiometric slabs in vacuum, at 0 K, with the film strained to the substrate. Indices are on the axes of each space group's standard setting. Each crystal was relaxed beforehand in r²SCAN+rVV10 in VASP. The learned potential PET-MAD ranked its faces and endings, and with D3 chose the arrangement, and but for magnetic metals and some other magnets set the film's thinning and inner displacements and each slab's far face, which DFT holds as they are. r²SCAN+rVV10 in our DFT code (PAW, 480 eV, dipole correction) relaxed up to 6 Å on each side of the interface, and the same atoms of each slab alone, for up to three pairs of endings. The values are those of the pair with the highest work of separation less the cost of its two cuts, which is the potential's less what the bare slabs gain in DFT.", "check_against_measurements": {"summary": "The works were compared with published values for 30 pairs. The 6 pairs of solid elements, whose values rest on estimated surface energies, were 0.27 J/m² off (root mean square), but the 24 of a metal on a carbide, nitride or boride, mostly measured as liquid drops and then raised by 28% (the median by which the solid metals' calculated surface energies exceed their liquids' measured surface tensions), were 1.3 J/m² too high on average, and their differences hardly beat predicting none (1.15 against 1.26 J/m²). The work functions of 41 faces, nearly all of elements, were 0.31 eV off, and 0.11 eV too low on average. Works between other compounds, and the distance, are unchecked. About a fifth of the library was added after this comparison: most of its magnets, ordered alloys and semimetals, every crystal of over 24 atoms, and those with Pr, Nd or a noble gas.", "properties": {"work of separation": {"bar": "missed, with an error in a change of 1.18 J/m², against a bar of 0.45 and 1.44 for predicting no change", "least_change_taken_as_resolved": "1.45 J/m²"}, "contact potential": {"bar": "missed, with an error in a change of 0.41 eV, against a bar of 0.30 and 0.82 for predicting no change", "least_change_taken_as_resolved": "0.45 eV"}}}, "warnings": ["Nothing tests how far the two crystals would react in time, or whether this interface could be grown. Other faces, endings or oxygen contents can give very different values."], "caution": "Some of these results are doubtful; see the notes after them.", "substrate": {"formula": "SrPd2", "space_group": "Fd-3m", "lattice_lengths_A": [7.834, 7.834, 7.834], "face": "(100)", "cells_in_the_ending": 1, "outer_planes_before_relaxing": "Pd, Sr at 1.0 Å, Pd₂ at 2.0 Å, Sr at 2.9 Å (the cut goes through a plane of Pd₂, and leaves it partly filled, with Pd)", "on_the_relaxed_bare_face": "each element's outermost atom lies at a depth of 0.0 Å for Pd and 0.4 Å for Sr", "bare_work_function_eV": 3.13}, "film": {"formula": "AuSn", "space_group": "P6_3/mmc", "lattice_lengths_A": [4.334, 4.334, 5.586], "face": "(10-10)", "cells_in_the_ending": 1, "outer_planes_before_relaxing": "Sn, Au₂ at 1.3 Å, Sn at 2.5 Å", "on_the_relaxed_bare_face": "each element's outermost atom lies at a depth of 0.0 Å for Sn and 1.3 Å for Au", "note": "The lattice lengths are the unstrained crystal's, and the bare levels the strained film's.", "bare_work_function_eV": 4.3}, "fit": "4 cells of AuSn(10-10) on 3 of SrPd₂(100), with [0001] along [011], in 92.0 Å² and 118 atoms; the film is strained by −0.8% and −4.2% in the plane and +3.7% along its normal", "values": {"work_of_separation_J_per_m2": 2.35, "shortest_distance_across_A": 2.65, "contact_potential_eV": 1.16}, "standard_errors": {}, "definitions": {"work_of_separation_J_per_m2": "The energy to part the interface into two relaxed slabs, with the film still strained.", "shortest_distance_across_A": "The shortest distance between an atom of the substrate and one of the film.", "contact_potential_eV": "The film's work function less the substrate's, on the bare faces that join."}, "search": ["the learned potential PET-MAD, with D3's dispersion, relaxed 30 placings of 3 pairs of endings, and has a work of separation of 2.51 J/m² for this one", "SrPd₂ ends, before relaxing and in one cell of its face, in Pd, Sr at 1.0 Å, Pd₂ at 2.0 Å, Sr at 2.9 Å (the cut goes through a plane of Pd₂, and leaves it partly filled, with Pd)", "AuSn ends, before relaxing and in one cell of its face, in Sn, Au₂ at 1.3 Å, Sn at 2.5 Å"], "other_endings": ["in the same DFT with SrPd₂ ending in Pd₂, Sr at 1.0 Å, Pd₂ at 2.0 Å, Sr at 2.9 Å, which ranks 0.17 J/m² behind: contact potential +0.43 eV and work of separation 2.07 J/m², with a bare work function of 3.86 eV for SrPd₂ and Sn–Pd nearest across (its joined cell's furthest atom, of Sn, moved 2.75 Å; less sure, for a rearranged joined cell)", "in the same DFT with SrPd₂ ending in Sr, Pd₂ at 1.0 Å, Sr at 2.0 Å, Pd₂ at 2.9 Å, which ranks 0.30 J/m² behind: contact potential +1.80 eV and work of separation 1.94 J/m², with a bare work function of 2.50 eV for SrPd₂ and Sn–Pd nearest across (its joined cell's furthest atom, of Sn, moved 0.30 Å)"], "bonding": "shortest distance across 2.65 Å (Sn–Pd, the film's atom first); contacts within 1.17 times their covalent radii and 0.7 Å of both atoms' shortest: Sn–Pd 15.2 per nm² at 2.65–2.92 Å, Au–Pd 12.0 per nm² at 2.70–3.05 Å, Sn–Sr 5.4 per nm² at 3.20–3.37 Å, Au–Sr 7.6 per nm² at 3.22–3.43 Å", "structure": {"cell_A": [[5.539, 0.0, 0.0], [0.0, 16.617, 0.0], [0.0, 0.0, 40.32]], "symbols": "Pd Sr Pd Pd Sr Pd Pd Sr Pd Pd Sr Pd Pd Sr Pd Pd Sr Pd Pd Sr Pd Pd Sr Pd Pd Sr Pd Pd Sr Pd Pd Sr Pd Pd Sr Pd Pd Sr Pd Pd Sr Pd Pd Sr Pd Pd Sr Pd Pd Sr Pd Pd Sr Pd Sn Au Au Sn Sn Au Au Sn Sn Au Au Sn Sn Au Au Sn Sn Au Au Sn Sn Au Au Sn Sn Au Au Sn Sn Au Au Sn Sn Au Au Sn Sn Au Au Sn Sn Au Au Sn Sn Au Au Sn Sn Au Au Sn Sn Au Au Sn Sn Au Au Sn Sn Au Au Sn", "substrate_atoms": 54, "positions_from_the_learned_potential_A": [[1.43, 2.77, 7.05], [2.76, 0.0, 7.43], [5.51, 4.15, 8.78], [5.51, 1.39, 8.78], [2.81, 2.77, 9.67], [4.12, 0.0, 10.64], [1.38, 0.0, 10.66], [0.01, 2.77, 11.62], [2.77, 1.38, 12.6], [2.77, 4.15, 12.6], [0.04, 16.61, 13.55], [1.37, 2.78, 14.54], [4.12, 2.76, 14.54], [2.86, 0.01, 15.63], [5.4, 4.15, 16.49], [5.53, 1.39, 16.42], [2.27, 2.98, 17.82], [1.54, 0.04, 18.37], [1.43, 8.31, 7.05], [2.76, 5.54, 7.43], [5.51, 9.69, 8.78], [5.51, 6.93, 8.78], [2.81, 8.31, 9.67], [4.12, 5.54, 10.64], [1.38, 5.54, 10.66], [0.01, 8.31, 11.62], [2.77, 6.92, 12.6], [2.77, 9.69, 12.6], [5.52, 5.53, 13.56], [1.4, 8.32, 14.53], [4.17, 8.31, 14.54], [2.74, 5.51, 15.46], [0.06, 9.67, 16.5], [0.06, 6.94, 16.48], [2.81, 8.29, 17.45], [1.68, 5.85, 18.68], [1.43, 13.85, 7.05], [2.76, 11.08, 7.43], [5.51, 15.23, 8.78], [5.51, 12.47, 8.78], [2.81, 13.85, 9.67], [4.12, 11.08, 10.64], [1.38, 11.08, 10.66], [0.01, 13.85, 11.62], [2.77, 12.46, 12.6], [2.77, 15.23, 12.6], [5.52, 11.09, 13.57], [1.37, 13.83, 14.56], [4.12, 13.85, 14.56], [2.74, 11.12, 15.48], [5.53, 15.21, 16.46], [5.44, 12.45, 16.5], [2.32, 13.7, 17.85], [1.66, 10.8, 18.67], [1.8, 8.48, 33.27], [0.4, 10.55, 31.98], [3.19, 10.56, 31.98], [4.57, 12.63, 30.71], [1.8, 10.55, 29.49], [0.42, 8.47, 28.18], [3.18, 8.47, 28.18], [4.57, 10.55, 26.8], [1.8, 8.47, 25.67], [0.41, 10.5, 24.23], [3.16, 10.58, 24.37], [4.55, 12.61, 22.98], [0.92, 10.21, 21.39], [0.08, 8.23, 19.2], [3.31, 9.14, 20.56], [4.47, 11.0, 18.56], [1.8, 12.63, 33.27], [0.4, 14.71, 31.98], [3.19, 14.71, 31.98], [4.57, 0.17, 30.71], [1.8, 14.71, 29.49], [0.42, 12.63, 28.18], [3.18, 12.63, 28.18], [4.57, 14.7, 26.8], [1.8, 12.63, 25.67], [0.41, 14.67, 24.28], [3.17, 14.68, 24.38], [4.44, 0.17, 23.11], [1.9, 14.5, 21.84], [0.21, 12.79, 20.35], [2.99, 12.19, 20.77], [4.98, 15.08, 19.03], [1.8, 0.17, 33.27], [0.4, 2.25, 31.98], [3.19, 2.25, 31.98], [4.57, 4.32, 30.71], [1.8, 2.24, 29.49], [0.42, 0.16, 28.18], [3.18, 0.16, 28.18], [4.57, 2.24, 26.8], [1.8, 0.17, 25.67], [0.45, 2.25, 24.29], [3.22, 2.31, 24.39], [4.67, 4.35, 22.94], [2.01, 2.31, 21.87], [0.54, 0.16, 21.03], [3.24, 0.05, 20.49], [4.93, 1.65, 18.96], [1.8, 4.33, 33.27], [0.4, 6.4, 31.98], [3.19, 6.4, 31.98], [4.57, 8.48, 30.71], [1.8, 6.4, 29.49], [0.42, 4.32, 28.18], [3.18, 4.32, 28.18], [4.57, 6.39, 26.8], [1.8, 4.32, 25.67], [0.5, 6.54, 23.98], [3.22, 6.31, 24.39], [4.3, 8.47, 22.98], [1.63, 6.89, 21.32], [0.3, 3.89, 20.36], [3.09, 4.57, 20.74], [4.5, 5.63, 18.56]], "relaxed_positions_A": [[1.43, 2.77, 7.05], [2.76, 0.0, 7.43], [5.51, 4.15, 8.78], [5.51, 1.39, 8.78], [2.81, 2.77, 9.67], [4.12, 0.0, 10.64], [1.38, 0.0, 10.66], [0.01, 2.77, 11.62], [2.77, 1.38, 12.6], [2.77, 4.15, 12.6], [0.03, 16.61, 13.57], [1.37, 2.77, 14.56], [4.11, 2.75, 14.56], [2.85, -0.01, 15.66], [5.42, 4.17, 16.5], [5.52, 1.42, 16.48], [2.34, 2.96, 17.84], [1.52, 0.02, 18.37], [1.43, 8.31, 7.05], [2.76, 5.54, 7.43], [5.51, 9.69, 8.78], [5.51, 6.93, 8.78], [2.81, 8.31, 9.67], [4.12, 5.54, 10.64], [1.38, 5.54, 10.66], [0.01, 8.31, 11.62], [2.77, 6.92, 12.6], [2.77, 9.69, 12.6], [5.52, 5.53, 13.56], [1.41, 8.32, 14.52], [4.17, 8.32, 14.53], [2.75, 5.5, 15.47], [0.06, 9.66, 16.51], [0.07, 6.95, 16.47], [2.81, 8.3, 17.42], [1.71, 5.87, 18.66], [1.43, 13.85, 7.05], [2.76, 11.08, 7.43], [5.51, 15.23, 8.78], [5.51, 12.47, 8.78], [2.81, 13.85, 9.67], [4.12, 11.08, 10.64], [1.38, 11.08, 10.66], [0.01, 13.85, 11.62], [2.77, 12.46, 12.6], [2.77, 15.23, 12.6], [5.51, 11.08, 13.57], [1.37, 13.83, 14.56], [4.11, 13.86, 14.56], [2.73, 11.12, 15.49], [5.52, 15.2, 16.47], [5.41, 12.44, 16.5], [2.29, 13.67, 17.88], [1.68, 10.72, 18.74], [1.8, 8.48, 33.25], [0.4, 10.56, 31.96], [3.19, 10.56, 31.96], [4.57, 12.64, 30.68], [1.8, 10.55, 29.47], [0.42, 8.48, 28.15], [3.18, 8.48, 28.15], [4.57, 10.55, 26.78], [1.8, 8.48, 25.64], [0.41, 10.54, 24.31], [3.16, 10.54, 24.26], [4.56, 12.61, 23.0], [1.07, 10.27, 21.53], [0.07, 8.24, 19.21], [3.26, 9.01, 20.53], [4.5, 10.98, 18.58], [1.8, 12.64, 33.25], [0.4, 14.71, 31.96], [3.19, 14.72, 31.96], [4.57, 0.17, 30.68], [1.8, 14.71, 29.47], [0.42, 12.63, 28.15], [3.18, 12.63, 28.15], [4.57, 14.71, 26.78], [1.8, 12.63, 25.64], [0.41, 14.71, 24.23], [3.17, 14.68, 24.37], [4.4, 0.18, 23.1], [1.98, 14.5, 21.81], [0.25, 12.78, 20.39], [3.06, 12.16, 20.75], [4.96, 15.06, 19.06], [1.8, 0.17, 33.25], [0.4, 2.25, 31.96], [3.19, 2.25, 31.96], [4.57, 4.33, 30.68], [1.8, 2.25, 29.47], [0.42, 0.17, 28.15], [3.18, 0.17, 28.15], [4.57, 2.24, 26.78], [1.8, 0.17, 25.64], [0.44, 2.21, 24.25], [3.21, 2.33, 24.37], [4.67, 4.34, 22.96], [2.02, 2.31, 21.83], [0.57, 0.1, 21.08], [3.27, 0.1, 20.43], [5.02, 1.73, 19.07], [1.8, 4.33, 33.25], [0.4, 6.4, 31.96], [3.19, 6.41, 31.96], [4.57, 8.48, 30.68], [1.8, 6.4, 29.47], [0.42, 4.32, 28.15], [3.18, 4.32, 28.15], [4.57, 6.4, 26.78], [1.8, 4.32, 25.64], [0.47, 6.47, 24.13], [3.21, 6.35, 24.3], [4.45, 8.44, 22.88], [1.6, 6.84, 21.42], [0.33, 4.01, 20.42], [3.12, 4.61, 20.73], [4.53, 5.68, 18.56]], "largest_force_eV_per_A": 0.043}, "notes_on_the_results": {"warnings": ["The joined cell has rearranged, moving an atom of Au in AuSn by 1.2 Å, and another search could end elsewhere."]}, "run_times": ["structure search with the learned potential PET-MAD and D3 (118 atoms): 190 s on 16 vCPUs (Intel Xeon).", "r²SCAN+rVV10 relaxation of a slab in our DFT code, 7 runs (54 to 118 atoms): 38 to 722 s each on 16 vCPUs (AMD EPYC, Intel Xeon).", "r²SCAN+rVV10 single point of a slab in our DFT code, 7 runs (54 to 118 atoms): 24 to 301 s each on 16 vCPUs (AMD EPYC, Intel Xeon)."]}